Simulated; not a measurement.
{"formula": "Y2SnSe", "space_group": "R-3m", "property": "optical response and colour of a metal", "method": {"name": "r²SCAN+rVV10", "program": "dft", "known_error": "In our tests on 21 metals, its reflectance near 633 nm missed the measured one by 4 percentage points in the median, but by 19 to 28 in copper, TiN and AuAl₂, and in an earlier test by 38 in VN."}, "notes": ["The spectrum is that of independent particles, without local fields or spin–orbit coupling. The free electrons' damping isn't calculated, but taken as 0.1 eV. The transitions between bands are smeared by 0.1 eV, and their lifetimes, which would smooth peaks and dips, are left out.", "A reflectance is a flat surface's at normal incidence, and the colour is that of its mirror reflection in daylight. They and ε are means over polarisations. The film is free-standing and has that mean ε, and the sunlight is AM1.5G. The sphere is far smaller than the wavelength, and a value for a range is a mean over photon energy. The dip is the lowest clear local minimum from 390 to 750 nm, and its place is only rough.", "The lowest plasmon is taken as the first energy at which ε₁ rises through zero with an ε₂ under 2, or under 5 if that zero is sharp. The strongest peak of energy loss can lie far higher. Over 8 eV ε₁ often grazes zero, so the plasmon can be many eV wide, and another zero could have counted. Its energy hasn't been tested against measurement."], "values": {"unscreened_plasma_energy_of_free_electrons_eV": 2.68, "least_unscreened_plasma_energy_over_polarisations_eV": 2.27, "polarisation_of_plasmon_and_onset": "across c", "lowest_plasmon_eV": 15.04, "interband_onset_eV": null, "reflectance_percent": {"450 nm": 37, "550 nm": 40, "633 nm": 40, "650 nm": 39}, "permittivity_at_633_nm": {"ε1": 6.3, "ε2": 13}, "dip_in_reflectance": {"wavelength_nm": 740, "reflectance_percent": 36}, "interband_ε2": {"0.5 eV": 20, "0.75 eV": 14, "1 eV": 14, "1.25 eV": 14, "1.5 eV": 11, "2 eV": 13, "3 eV": 8.7, "5 eV": 7.5}, "colour_CIELAB": {"L*": 69, "a*": 0, "b*": 3, "C*": 3}, "sunlight_absorbed_by_an_opaque_piece_percent": 58, "daylight_through_a_10_nm_film_percent": 36, "width_of_hyperbolic_range_eV": 0.0, "absorption_of_a_small_sphere_in_water_um2_per_um3": {"400 to 700 nm": 17, "700 to 1350 nm": 8.0}, "mean_interband_ε2_from_800_to_2500_nm": 14}, "structure": {"cell": {"a": 4.226, "c": 20.931}, "sites": [["Y", "6c", 0, 0, 0.2485], ["Sn", "3a", 0, 0, 0], ["Se", "3b", 0, 0, 0.5]], "relaxed_in": "r²SCAN+rVV10", "starting_structure": "a calculated one from the Alexandria database"}, "ground_state": {"method": "r²SCAN+rVV10", "program": "dft", "energy_above_hull_meV_per_atom": 35, "magnetic_order": "none"}, "notes_on_the_results": {"notes": ["The free electrons' plasma energy is 2.68 eV (2.9 across c and 2.3 along c). The plasmon is given for light polarised across c, where the crystal conducts best. That polarisation's ε₁ first rises through zero at 0.88 eV, but with an ε₂ of 16 that is too damped to count as a plasmon. The lowest zero that is sharp, or has little loss, is the plasmon at 15.04 eV.", "For light polarised across c, the ε₂ of the transitions between bands is already over 1 at 0.3 eV, the lowest energy that is looked at, so no onset is given. A clear window, in which it stays under 1 just above the plasmon, is looked for only where the plasmon lies under 5 eV.", "At 633 nm, depending on the polarisation, it reflects 37% across c and 45% along c, a contrast of 8 points.", "Between 0.5 and 5 eV, a small sphere of it in water absorbs with its most prominent peak at 1.52 eV, where its cross-section for each volume is 11 μm² per μm³ and ε is 1.6 + 8.7i for the polarisation that absorbs most. By 5 eV that cross-section has risen further, to 54. The sphere's plasmon needs ε₁ near −3.5 and a small ε₂.", "From 5.71 eV to 6.86 eV, ε₁ is negative for one polarisation and positive for another, and that is the widest of several such stretches. But to count as hyperbolic it has to be larger in size than ε₂ in both, and no such range is 0.05 eV wide. Within that stretch it comes nearest at 6.71 eV, where ε is −1.2 + 5.9i across c and 1.6 + 7.6i along c.", "The remaining notes are on the crystal's structure and ground state.", "Another structure of this formula, one from Alexandria in space group I4_1/amd, lies 33 meV per atom below the crystal."]}, "run_times": {"this_property": ["r²SCAN+rVV10 single point with independent-particle optics (4 atoms, 500 k-points, 68 bands, k·p interpolation between the k-points): 26 s on 4 vCPUs (Intel Xeon)."]}}